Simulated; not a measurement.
{"formula": "FrAmS2", "space_group": "R-3m", "property": "magnetic ground state among collinear orders", "method": {"name": "r²SCAN+rVV10", "program": "dft", "known_error": "On compounds of Ce, Yb and the actinides in our tests, it told rightly whether a magnet has a net moment or is an antiferromagnet in 29 of 41, and gave moments to 30 of 43 that have no magnetic order."}, "notes": ["The moments are spins alone, and a site's is that within a sphere whose radius is about 0.4 of its atom's shortest bond.", "The values with spin–orbit coupling rest on a further run, with no atom moved and the spins started along c. All the others leave it out.", "The polarisation is averaged over about 0.1 eV.", "Nearly all the compounds of Am and Fr from which the hull is built are copies of like elements' compounds, so a missing competing phase is likelier than usual.", "A partly filled 5f shell has several states in r²SCAN, and a calculation can end in one that is up to 0.1 eV per atom above the lowest, with another gap and another ranking of the magnetic orders. In our tests, r²SCAN's volumes for metals with moments on americium ran from 4 to 15% too large. In our tests against measurement, r²SCAN bound trivalent americium too weakly, by about 0.8 eV for each Am atom, and tetravalent by 0.4. So it can make americium divalent where it really isn't.", "The moments on americium are the spins alone, without the orbital moment. In trivalent americium, the usual kind, the orbital moment cancels the spin, so americium may really have no moment.", "r²SCAN+rVV10 can give a metal moments that are too large, or that the real one lacks, and can choose the wrong order."], "caution": "Some of these results are doubtful; see the notes after them.", "structure": {"cell": {"a": 4.199, "c": 24.249}, "sites": [["Fr", "3a", 0, 0, 0], ["Am", "3b", 0, 0, 0.5], ["S", "6c", 0, 0, 0.2258]], "relaxed_in": "r²SCAN+rVV10", "starting_structure": "a guess, made by putting other elements into another crystal's structure, with its cell estimated from like compounds, by learned potentials and a fit to DFT's volumes"}, "values": {"magnetic_order": "ferromagnetic", "kind_of_order_is_decided_in_this_method": false, "net_moment_μB_per_formula_unit": 6.0, "magnetisation_T": 0.57, "site_moments_μB": {"Am": 5.88, "S": -0.12}, "spin_polarisation_at_fermi_level_percent": 100, "whole_band_gap_of_the_insulating_spin_eV": 3.12, "with_spin_orbit": {"sizes_of_spin_moments_μB": {"Am": 5.67}, "net_spin_moment_μB_per_formula_unit": 5.84}, "without_it_on_the_same_k_points": {"sizes_of_spin_moments_μB": {"Am": 5.89}, "net_spin_moment_μB_per_formula_unit": 6.0}, "list_of_orders": [{"order": "parallel spins", "energy_meV_per_magnetic_atom": 0}, {"order": "spins opposed in none of the Am–Am pairs at 4.20 Å, none at 7.27 Å and all at 8.44 Å", "energy_meV_per_magnetic_atom": 0.2}, {"order": "spins opposed in 1/3 of the Am–Am pairs at 4.20 Å, 2/3 at 7.27 Å and 1/6 at 8.44 Å", "energy_meV_per_magnetic_atom": 31}, {"order": "spins opposed in 2/3 of the Am–Am pairs at 4.20 Å, 2/3 at 7.27 Å and 1/3 at 8.44 Å", "energy_meV_per_magnetic_atom": 44}]}, "ground_state": {"method": "r²SCAN+rVV10", "program": "dft", "energy_above_hull_meV_per_atom": 0}, "notes_on_the_results": {"notes": ["By their coarse meshes of k-points, the list's energies can be several meV off.", "The magnetic order is undecided, since the lowest states are too close to rank with confidence. One of them has opposed spins and no net moment, and the values are for another.", "This is the lowest state found from ten collinear starts. The list's distances and energies, per Am, are from rougher runs with fewer k-points, on the structure relaxed from parallel spins. With the full k-points, and relaxed only where that promised a gain, the best other state lies 0.2 meV per Am higher. The list leaves out further states, from +44 up.", "It is a half-metal, with its gap in the minority spin. DFT can miss strong correlation in the 5f bands of americium, so the real states at the Fermi level may be quite different."]}}